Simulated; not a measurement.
{"material": "Hf0.5Zr0.5O2 with Y on 6.25% of the cation sites, compensating vacancies on 1.56% of the O sites and uncompensated vacancies on 1.56% of the O sites, stress-free", "series": ["Hf0.5Zr0.5O2 with 2 Y on cation sites, 1 anion vacancy and n uncompensated anion vacancies, in a cell of 32 formula units, stress-free: the number n changes", "Hf0.5Zr0.5O2 with 2 X on cation sites, 1 anion vacancy and 1 uncompensated anion vacancy, in a cell of 32 formula units, stress-free: the element X changes", "Fluorite oxides with 2 Y on cation sites, 1 anion vacancy and 1 uncompensated anion vacancy, in a cell of 32 formula units, stress-free: the host changes"], "method": "Plane-wave PAW DFT in our DFT code, with static nuclei, in a neutral periodic cell of 32 formula units, Hf15Zr15Y2O62. Structures were searched with the learned potential PET-MAD, which also proposed the steps, and relaxed on r²SCAN+rVV10's forces at the k-point (¼, ¼, ¼). Values in r²SCAN, PBEsol and LDA are each relaxed again in that functional, on its own lattice, and HSE06's are single points on the r²SCAN+rVV10 structures. Energies, gaps and charges are taken on four k-points that include Γ, after a search for lower electronic states, which also tries spin in the main method and r²SCAN, and in the others if the gap is narrow. A gap is between the last filled and the first empty level there, a defect's included. The smooth cutoff is centred at 570 eV, or 510 eV in HSE06. The cell's edges are free and its angles held, but for the monoclinic phase's own. The polar phase's long axis is a, its polar and spacer layers alternate along b, and its polar axis is c. Space groups are those of the pure oxides. Each phase was tested for a plateau by relaxing its atoms further, towards 0.001 eV/Å, and then its cell if they moved, and any fall of over 0.5 meV per formula unit was kept. The cations are in one fixed quasi-random arrangement. Coordinations are Hoppe's effective ones, with their weighted bond lengths. PET-MAD tried each compensating vacancy or guest anion on each site in turn, separately in each stress-free phase. Uncompensated vacancies were put in one at a time, and r²SCAN+rVV10 tried each on every distinct site of each stress-free phase. The search for the tetragonal phase leans against forms in which Hf and Zr lose their eighth bond, and of two searches for a sevenfold phase, one that keeps it whole is preferred to one that half collapses. Two cells' levels are lined up by the mean electrostatic potential at their O atoms. There is no vibrational, surface or interface energy.", "known_errors": ["The checks against measurements give mean differences, for r²SCAN+rVV10 unless another method is named. Our marks were set beforehand. A value's is in brackets, and changes between compositions or stresses have to be within 50% of their size, with 80% going the right way.", "The polar phase's lattice constants, against measured ones of HfO2 with Ce, Y or Zr and of ZrO2: 0.6% off on 16 values (mark 1%). This met our marks.", "The HSE06 gap, against a film of Hf0.5Zr0.5O2: 6% too high on 1 value (mark 10%). This met our marks.", "The tetragonal phase's energy over the monoclinic's at 0 K, against the heats of that change in hot HfO2 and ZrO2: 28% too high on 2 values (mark 30%); the change is 98% off. This missed our marks.", "Whether the dopants with which one lab found a high remanent polarisation (Y, La, Sr, Ba, Nd, Sm and Er) favour polar over monoclinic HfO2, at 6.25%, more than those with a low one (Al, Ga, In, Mg, Co and Ni): 42 of 42 pairs go the right way. This met our marks. The order within either group wasn't tested.", "Which way HfO2's phases move with more Y, Sr, Ba, Mg or Ce, against experiment: 5 of 6 go the right way. This met our marks. The wrong one is Mg's.", "Other dopants weren't checked, nor the effects of vacancies or strain.", "VASP's r²SCAN+rVV10 differs by 6% on 23 energies (of 36 meV per formula unit on average).", "In undoped crystals, on 33 energies (of 47 meV per formula unit on average), the differences from the RPA are 6% for r²SCAN+rVV10, 33% for r²SCAN, 13% for PBEsol, 35% for LDA and 50% for HSE06.", "A doped cell's stress-free phases are searched twice, the second time harder. So a lower form may remain.", "Another quasi-random arrangement of the dopants changed 84 energies between phases by 24% on average, and 28 meV per formula unit at most."], "doubts": ["Some of these results are doubtful; see the notes after them."], "energy_over_the_polar_phase_meV_per_formula_unit": {"monoclinic (P2₁/c)": {"r²SCAN+rVV10": -23.8, "r²SCAN": -39.4, "PBEsol": -39.0, "LDA": -27.6, "HSE06": -50.8, "methods_agree_on_the_sign": "yes"}, "antipolar orthorhombic (Pbca)": {"r²SCAN+rVV10": -10.3, "r²SCAN": -6.1, "PBEsol": -7.8, "LDA": -10.5, "HSE06": -3.4, "methods_agree_on_the_sign": "yes"}, "tetragonal (P4₂/nmc)": {"r²SCAN+rVV10": 11.9, "r²SCAN": 15.4, "PBEsol": 12.4, "LDA": -3.6, "HSE06": 15.6, "methods_agree_on_the_sign": "no"}}, "lowest_of_these": {"r²SCAN+rVV10": "monoclinic", "r²SCAN": "monoclinic", "PBEsol": "monoclinic", "LDA": "monoclinic", "HSE06": "monoclinic"}, "changes": {"from": "Hf0.5Zr0.5O2 with Y on 6.25% of the cation sites and compensating vacancies on 1.56% of the O sites, stress-free", "the monoclinic (P2₁/c) phase's energy over the polar phase's, in meV per formula unit": {"r²SCAN+rVV10": 4.3, "r²SCAN": 6.5, "PBEsol": 7.0, "LDA": 4.7, "HSE06": 8.4, "methods_agree_on_the_sign": "yes"}, "the antipolar orthorhombic (Pbca) phase's energy over the polar phase's, in meV per formula unit": {"r²SCAN+rVV10": 2.3, "r²SCAN": 3.1, "PBEsol": 2.2, "LDA": 1.3, "HSE06": 3.1, "methods_agree_on_the_sign": "too close to tell"}, "the tetragonal (P4₂/nmc) phase's energy over the polar phase's, in meV per formula unit": {"r²SCAN+rVV10": -7.4, "r²SCAN": -9.5, "PBEsol": -5.7, "LDA": -5.2, "HSE06": -7.1, "methods_agree_on_the_sign": "yes"}, "the polar phase's gap, in eV": {"r²SCAN+rVV10": -2.4, "r²SCAN": -2.43, "PBEsol": -2.26, "LDA": -2.29, "HSE06": -2.96, "methods_agree_on_the_sign": "yes"}, "the polar phase's last filled and first empty levels, in eV": {"HSE06": [2.91, -0.04]}}, "phases": {"polar orthorhombic (Pca2₁)": {"search": "The last vacancy had 63 distinct sites, and r²SCAN+rVV10 refined 6.", "r²SCAN+rVV10": {"a_b_c_A": [5.264, 5.056, 5.083], "volume_per_cation_site_A3": 33.82, "by_element": {"Y": {"coordination": 6.4, "bond_A": 2.258, "bader_charge_e": 2.24}, "Hf": {"coordination": 6.6, "bond_A": 2.129, "bader_charge_e": 2.72}, "Zr": {"coordination": 6.4, "bond_A": 2.139, "bader_charge_e": 2.61}, "O": {"coordination": 3.4, "bond_A": 2.138, "bader_charge_e": -1.36}}, "mean_anion_shifts_from_fluorite_A": {"tetragonal_along_a": 0.351, "polar_along_c": 0.274, "antipolar_along_c": 0.27}, "rms_shift_from_the_pure_phase_A": 0.09}, "r²SCAN": {"a_b_c_A": [5.279, 5.068, 5.098]}, "PBEsol": {"a_b_c_A": [5.255, 5.05, 5.075]}, "LDA": {"a_b_c_A": [5.209, 5.012, 5.033]}, "gap_eV": {"r²SCAN+rVV10": 1.39, "r²SCAN": 1.44, "PBEsol": 1.13, "LDA": 1.06, "HSE06": 1.94}, "lowest_sites_found": [{"what": "anion vacancy", "bonded_sites": ["Hf", "Zr", "Zr", "Zr"], "nearest_dopant_A": 4.0, "nearest_vacancy_A": 3.9}, {"what": "anion vacancy", "bonded_sites": ["Hf", "Y", "Zr"], "nearest_dopant_A": 2.0, "nearest_vacancy_A": 3.9}]}, "monoclinic (P2₁/c)": {"search": "The last vacancy had 63 distinct sites, and r²SCAN+rVV10 refined 6.", "r²SCAN+rVV10": {"a_b_c_A": [5.299, 5.138, 5.213], "angles_deg": [90.0, 90.0, 99.1], "volume_per_cation_site_A3": 35.04, "by_element": {"Y": {"coordination": 6.8, "bond_A": 2.268, "bader_charge_e": 2.24}, "Hf": {"coordination": 6.5, "bond_A": 2.121, "bader_charge_e": 2.67}, "Zr": {"coordination": 6.6, "bond_A": 2.139, "bader_charge_e": 2.65}, "O": {"coordination": 3.4, "bond_A": 2.137, "bader_charge_e": -1.36}}}, "r²SCAN": {"a_b_c_A": [5.328, 5.159, 5.212], "angles_deg": [90.0, 90.0, 99.2]}, "PBEsol": {"a_b_c_A": [5.298, 5.137, 5.203], "angles_deg": [90.0, 90.0, 99.4]}, "LDA": {"a_b_c_A": [5.247, 5.094, 5.168], "angles_deg": [90.0, 90.0, 99.4]}, "gap_eV": {"r²SCAN+rVV10": 1.24, "r²SCAN": 1.23, "PBEsol": 0.76, "LDA": 0.72, "HSE06": 1.65}, "last_filled_and_first_empty_levels'_shifts_from_the_polar_phase_eV": {"HSE06": [0.31, 0.02]}, "lowest_sites_found": [{"what": "anion vacancy", "bonded_sites": ["Hf", "Hf", "Zr"], "nearest_dopant_A": 3.6, "nearest_vacancy_A": 2.8}, {"what": "anion vacancy", "bonded_sites": ["Hf", "Hf", "Zr"], "nearest_dopant_A": 4.2, "nearest_vacancy_A": 2.8}]}, "antipolar orthorhombic (Pbca)": {"search": "The last vacancy had 63 distinct sites, and r²SCAN+rVV10 refined 6.", "r²SCAN+rVV10": {"a_b_c_A": [5.251, 5.029, 5.081], "volume_per_cation_site_A3": 33.55, "by_element": {"Y": {"coordination": 5.9, "bond_A": 2.246, "bader_charge_e": 2.19}, "Hf": {"coordination": 6.7, "bond_A": 2.131, "bader_charge_e": 2.71}, "Zr": {"coordination": 6.6, "bond_A": 2.146, "bader_charge_e": 2.62}, "O": {"coordination": 3.4, "bond_A": 2.141, "bader_charge_e": -1.36}}}, "r²SCAN": {"a_b_c_A": [5.261, 5.044, 5.097]}, "PBEsol": {"a_b_c_A": [5.244, 5.024, 5.074]}, "LDA": {"a_b_c_A": [5.204, 4.985, 5.03]}, "gap_eV": {"r²SCAN+rVV10": 1.4, "r²SCAN": 1.46, "PBEsol": 1.12, "LDA": 1.05, "HSE06": 1.92}, "last_filled_and_first_empty_levels'_shifts_from_the_polar_phase_eV": {"HSE06": [-0.02, -0.04]}, "lowest_sites_found": [{"what": "anion vacancy", "bonded_sites": ["Hf", "Y", "Zr", "Zr"], "nearest_dopant_A": 2.2, "nearest_vacancy_A": 4.2}, {"what": "anion vacancy", "bonded_sites": ["Hf", "Y", "Zr"], "nearest_dopant_A": 2.0, "nearest_vacancy_A": 4.2}]}, "tetragonal (P4₂/nmc)": {"search": "The last vacancy had 63 distinct sites, and r²SCAN+rVV10 refined 6.", "r²SCAN+rVV10": {"a_b_c_A": [5.161, 5.08, 5.085], "volume_per_cation_site_A3": 33.33, "by_element": {"Y": {"coordination": 7.7, "bond_A": 2.316, "bader_charge_e": 2.26}, "Hf": {"coordination": 6.6, "bond_A": 2.136, "bader_charge_e": 2.73}, "Zr": {"coordination": 6.7, "bond_A": 2.162, "bader_charge_e": 2.62}, "O": {"coordination": 3.4, "bond_A": 2.157, "bader_charge_e": -1.37}}, "rms_shift_from_the_pure_phase_A": 0.15, "share_of_Hf_and_Zr_with_eight_bonds_of_those_that_vacancies_allow": 1}, "r²SCAN": {"a_b_c_A": [5.181, 5.112, 5.111]}, "PBEsol": {"a_b_c_A": [5.147, 5.072, 5.077]}, "LDA": {"a_b_c_A": [5.087, 5.032, 5.038]}, "gap_eV": {"r²SCAN+rVV10": 1.58, "r²SCAN": 1.44, "PBEsol": 1.27, "LDA": 1.22, "HSE06": 2.26}, "last_filled_and_first_empty_levels'_shifts_from_the_polar_phase_eV": {"HSE06": [0.42, 0.74]}, "lowest_sites_found": [{"what": "anion vacancy", "bonded_sites": ["Zr", "Zr", "Zr", "Zr"], "nearest_dopant_A": 4.1, "nearest_vacancy_A": 3.3}, {"what": "anion vacancy", "bonded_sites": ["Hf", "Hf", "Zr", "Zr"], "nearest_dopant_A": 4.0, "nearest_vacancy_A": 3.3}]}, "non-polar orthorhombic (Pbcn)": {"not_found": "The Pbcn phase wasn't found with fewer vacancies, so there was no cell to put these in."}}, "r²SCAN+rVV10_structure_of_the_polar_phase": {"cell_A": [[10.528, 0.0, 0.0], [0.0, 10.112, 0.0], [0.0, 0.0, 10.167]], "fractional_positions": {"Y": "0.0119 0.0056 0.0026; 0.2350 0.5120 0.2561", "Hf": "0.0158 0.0099 0.5003; 0.9806 0.2417 0.7508; 0.0147 0.5094 0.5025; 0.9849 0.7404 0.2502; 0.2636 0.2417 0.5018; 0.2655 0.7447 0.5022; 0.5009 0.2354 0.2576; 0.4849 0.2444 0.7510; 0.5139 0.5097 0.9958; 0.5127 0.5116 0.4956; 0.4835 0.7419 0.2494; 0.7318 0.0088 0.7520; 0.7642 0.2436 0.0013; 0.7674 0.2420 0.5021; 0.7678 0.7374 0.9968", "Zr": "0.9844 0.2441 0.2503; 0.0158 0.5093 0.9985; 0.9826 0.7421 0.7491; 0.2331 0.0107 0.2527; 0.2338 0.0098 0.7478; 0.2614 0.2335 0.9812; 0.2330 0.5085 0.7482; 0.2645 0.7421 0.9976; 0.5183 0.0031 0.0078; 0.5164 0.0062 0.5033; 0.4840 0.7410 0.7479; 0.7423 0.0068 0.2513; 0.7329 0.5109 0.2496; 0.7322 0.5083 0.7467; 0.7662 0.7434 0.5001", "O": "0.1418 0.1498 0.1288; 0.1163 0.1474 0.3769; 0.1315 0.1466 0.6227; 0.1180 0.1495 0.8676; 0.0677 0.4058 0.1749; 0.1749 0.4058 0.4419; 0.0618 0.4119 0.6851; 0.1854 0.4135 0.9330; 0.1276 0.6549 0.1226; 0.1145 0.6475 0.3788; 0.1339 0.6444 0.6240; 0.1167 0.6436 0.8724; 0.0702 0.9110 0.1983; 0.1866 0.9158 0.4378; 0.0640 0.9122 0.6804; 0.1923 0.9105 0.9250; 0.3867 0.1378 0.1198; 0.3709 0.1110 0.3758; 0.3852 0.1070 0.6329; 0.4166 0.3543 0.4035; 0.3169 0.3407 0.6754; 0.4263 0.3398 0.9272; 0.3866 0.6097 0.1217; 0.3710 0.6185 0.3792; 0.3825 0.6055 0.6238; 0.3675 0.6060 0.8735; 0.3245 0.8508 0.1730; 0.4330 0.8457 0.4272; 0.3178 0.8403 0.6775; 0.4354 0.8440 0.9248; 0.6391 0.1431 0.1294; 0.6207 0.1437 0.3806; 0.6351 0.1464 0.6292; 0.6032 0.1388 0.8784; 0.5510 0.4066 0.1728; 0.6729 0.4040 0.4242; 0.5623 0.4091 0.6724; 0.6759 0.4050 0.9245; 0.6323 0.6428 0.1238; 0.6151 0.6451 0.3738; 0.6312 0.6426 0.6218; 0.6167 0.6442 0.8741; 0.5691 0.9122 0.1862; 0.6843 0.9109 0.4316; 0.5672 0.9094 0.6795; 0.6848 0.9094 0.9325; 0.8804 0.1149 0.1312; 0.8677 0.1068 0.3798; 0.8833 0.1057 0.6261; 0.8552 0.1137 0.8722; 0.8115 0.3457 0.1771; 0.9268 0.3450 0.4290; 0.8152 0.3415 0.6769; 0.9316 0.3391 0.9307; 0.8818 0.6062 0.1245; 0.8651 0.6063 0.3740; 0.8818 0.6064 0.6239; 0.8635 0.5982 0.8736; 0.8206 0.8417 0.1744; 0.9331 0.8416 0.4304; 0.8136 0.8414 0.6802; 0.9296 0.8273 0.9250"}}, "notes_on_the_results": {"doubts": ["The search for electronic states lowered the monoclinic phase by 0.07 eV a cell in r²SCAN+rVV10, 0.06 eV a cell in r²SCAN and 0.04 eV a cell in HSE06. The lower energy is used, but the atoms weren't relaxed again in that state.", "Of the Hf and Zr that could have eight bonds in the tetragonal cell, fewer keep them in r²SCAN (31%) than in r²SCAN+rVV10 (100%). So that cell has distorted there, and part of the difference between the functionals is one of structure."]}, "run_times": ["one phase's search with PET-MAD, and its r²SCAN+rVV10 relaxations in our DFT code, 5 runs (95 atoms): 742 to 1,811 s each on 4 vCPUs (AMD EPYC).", "one phase's search with PET-MAD, and its r²SCAN+rVV10 relaxations in our DFT code, 5 runs (95 atoms): 990 to 2,363 s each on 8 vCPUs (AMD EPYC).", "r²SCAN+rVV10 single points in our DFT code with a vacancy on each distinct site, and relaxations with steps from PET-MAD, 4 runs (94 atoms): 2,060 to 2,584 s each on 8 vCPUs (AMD EPYC).", "tighter r²SCAN+rVV10 relaxations of the phases in our DFT code, 4 runs (94 atoms): 162 to 235 s each on 8 vCPUs (Intel Xeon).", "r²SCAN+rVV10 single points in our DFT code, with a search for lower electronic states and Bader charges (94 atoms): 3,096 s on 8 vCPUs (AMD EPYC).", "the phases, bands and saddle relaxed again in r²SCAN, in our DFT code, with steps from PET-MAD (94 atoms): 13,257 s on 8 vCPUs (Intel Xeon).", "tighter r²SCAN relaxations of the phases in our DFT code (94 atoms): 508 s on 8 vCPUs (Intel Xeon).", "r²SCAN single points in our DFT code, with a search for lower electronic states (94 atoms): 5,716 s on 8 vCPUs (Intel Xeon).", "the phases, bands and saddle relaxed again in PBEsol, in our DFT code, with steps from PET-MAD (94 atoms): 5,175 s on 8 vCPUs (Intel Xeon).", "tighter PBEsol relaxations of the phases in our DFT code (94 atoms): 739 s on 8 vCPUs (Intel Xeon).", "PBEsol single points in our DFT code, with a search for lower electronic states (94 atoms): 147 s on 8 vCPUs (AMD EPYC).", "the phases, bands and saddle relaxed again in LDA, in our DFT code, with steps from PET-MAD (94 atoms): 4,376 s on 8 vCPUs (AMD EPYC).", "tighter LDA relaxations of the phases in our DFT code (94 atoms): 335 s on 8 vCPUs (Intel Xeon).", "LDA single points in our DFT code, with a search for lower electronic states (94 atoms): 325 s on 8 vCPUs (Intel Xeon).", "HSE06 single points in our DFT code, with a search for lower electronic states (94 atoms): 18,715 s on 16 vCPUs (Intel Xeon)."]}